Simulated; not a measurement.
{"formula": "La2CoInO6", "space_group": "P2_1/c", "property": "phonon spectrum", "method": {"name": "harmonic phonons by finite displacements in r²SCAN+U", "program": "The DFT code for the forces and phonopy 4.13 for the interpolation, with our own scripts for the force constants and sums", "known_error": "In our tests of r²SCAN on insulators without moments, the highest optical frequency at Γ, without any longitudinal shift, was typically 1.3% from the measured one (91 crystals) and the entropy at 298 K 1.2% (62), with nine in ten within about 6 and 4%, but one soft polar mode was 30% too low."}, "notes": ["The force constants are from frozen waves at 8 distinct wavevectors, on a superlattice that is at least 11 Å across.", "The LO–TO splitting is from Born charges and ε∞ found by perturbation theory with r²SCAN+U.", "The sums over the modes are given whether or not the crystal survives to each temperature, and leave out anharmonicity and thermal expansion.", "An instability between the calculated wavevectors could be missed, as could a weak one to a uniform strain.", "The Debye temperature is that of a Debye spectrum with the same mean frequency, and can lie far from the usual one, which rests on the sound waves.", "The dispersion's lines are in the reciprocal axes of the conventional cell, and run from Γ up to the wave that doubles the primitive cell. A point with * is interpolated, which is least sure for the lowest branches, and can make a real mode imaginary. At ζ = 0 the longitudinal modes have their shift for that direction.", "Wavevectors q are in the reciprocal axes of the conventional cell.", "The remaining notes are on the crystal's structure and ground state.", "In a compound of low-spin Fe, Co or Ni without moments, the gap in r²SCAN+U can be too wide as well as too narrow."], "structure": {"cell": {"a": 5.593, "b": 5.638, "c": 9.658, "beta": 124.84}, "sites": [["La", "4e", 0.2393, 0.0384, 0.7491], ["Co", "2a", 0, 0, 0], ["In", "2d", 0.5, 0, 0.5], ["O", "4e", 0.1507, 0.224, 0.4527], ["O", "4e", 0.2298, 0.7007, 0.4551], ["O", "4e", 0.3217, 0.0206, 0.2365]], "relaxed_in": "r²SCAN+U (U = 2.3 eV on Co)", "starting_structure": "a calculated one from the Alexandria database"}, "values": {"has_imaginary_modes": false, "highest_frequency_cm-1": 669, "optical_frequencies_at_gamma_cm-1": [85, 87, 102, 111, 112, 132, 137, 147, 147, 152, 156, 159, 161, 161, 164, 179, 191, 195, 234, 236, 237, 240, 244, 247, 250, 289, 300, 300, 310, 316, 317, 322, 367, 370, 379, 381, 397, 411, 412, 419, 420, 427, 435, 483, 487, 520, 523, 525, 538, 542, 548, 551, 561, 568, 618, 652, 669], "frequencies_at_zone_boundary_cm-1": {"q = (0, 0, 1/2)": [61, 61, 62, 62, 112, 112, 114, 114, 126, 126, 131, 131, 147, 147, 156, 156, 183, 183, 186, 186, 207, 207, 244, 244, 246, 246, 264, 264, 285, 285, 309, 309, 318, 318, 341, 341, 380, 380, 395, 395, 401, 401, 429, 429, 462, 462, 473, 473, 524, 524, 536, 536, 542, 542, 564, 564, 632, 632, 664, 664], "q = (0, 1/2, 1/2)": [69, 69, 88, 88, 93, 93, 107, 107, 111, 111, 140, 140, 172, 172, 189, 189, 194, 194, 202, 202, 204, 204, 214, 214, 234, 234, 255, 255, 296, 296, 306, 306, 328, 328, 364, 364, 364, 364, 398, 398, 399, 399, 425, 425, 473, 473, 476, 476, 491, 491, 500, 500, 564, 564, 574, 574, 656, 656, 656, 656], "q = (1/2, 1/2, 1/2)": [70, 70, 85, 85, 98, 98, 100, 100, 106, 106, 145, 145, 151, 151, 169, 169, 179, 179, 204, 204, 227, 227, 231, 231, 250, 250, 264, 264, 295, 295, 310, 310, 328, 328, 339, 339, 376, 376, 379, 379, 396, 396, 425, 425, 481, 481, 490, 490, 523, 523, 544, 544, 546, 546, 563, 563, 624, 624, 649, 649], "q = (1/2, 0, 0)": [72, 79, 80, 97, 98, 106, 106, 107, 113, 122, 127, 134, 168, 169, 176, 178, 186, 189, 197, 198, 204, 206, 215, 216, 232, 236, 245, 247, 282, 285, 304, 311, 324, 326, 344, 348, 365, 368, 395, 397, 398, 401, 408, 418, 476, 480, 493, 494, 496, 499, 511, 513, 560, 561, 565, 569, 656, 659, 660, 662], "q = (0, 1/2, 0)": [74, 74, 89, 89, 100, 100, 107, 107, 121, 121, 127, 127, 152, 152, 185, 185, 194, 194, 203, 203, 209, 209, 217, 217, 241, 241, 259, 259, 298, 298, 302, 302, 331, 331, 347, 347, 375, 375, 395, 395, 412, 412, 424, 424, 453, 453, 485, 485, 499, 499, 528, 528, 546, 546, 574, 574, 648, 648, 655, 655], "q = (1/2, 1/2, 0)": [76, 76, 81, 81, 89, 89, 102, 102, 108, 108, 138, 138, 169, 169, 177, 177, 201, 201, 206, 206, 213, 213, 216, 216, 243, 243, 256, 256, 288, 288, 317, 317, 327, 327, 347, 347, 368, 368, 393, 393, 395, 395, 419, 419, 479, 479, 490, 490, 510, 510, 542, 542, 552, 552, 561, 561, 641, 641, 646, 646], "q = (1/2, 0, 1/2)": [77, 77, 82, 82, 99, 99, 108, 108, 122, 122, 135, 135, 154, 154, 175, 175, 188, 188, 197, 197, 207, 207, 212, 212, 244, 244, 251, 251, 286, 286, 302, 302, 323, 323, 356, 356, 369, 369, 392, 392, 400, 400, 410, 410, 476, 476, 494, 494, 503, 503, 538, 538, 547, 547, 562, 562, 650, 650, 660, 660]}, "dispersion_cm-1": {"(ζ, 0, 0)": {"ζ = 0": [0, 0, 0, 85, 87, 102, 111, 112, 132, 137, 147, 147, 154, 159, 159, 161, 164, 179, 183, 191, 195, 234, 237, 239, 241, 247, 250, 289, 292, 300, 300, 310, 316, 319, 322, 367, 370, 381, 383, 397, 411, 412, 419, 427, 434, 483, 487, 487, 520, 523, 525, 538, 542, 551, 557, 561, 618, 649, 652, 669], "ζ = 1/4*": [51, 60, 81, 85, 93, 94, 100, 121, 123, 134, 134, 144, 156, 158, 165, 166, 169, 187, 191, 194, 202, 211, 226, 233, 238, 238, 249, 273, 282, 293, 297, 312, 320, 323, 333, 357, 371, 374, 394, 396, 401, 405, 414, 418, 465, 480, 493, 495, 506, 509, 510, 532, 553, 554, 560, 563, 640, 651, 656, 668], "ζ = 1/2": [72, 79, 80, 97, 98, 106, 106, 107, 113, 122, 127, 134, 168, 169, 176, 178, 186, 189, 197, 198, 204, 206, 215, 216, 232, 236, 245, 247, 282, 285, 304, 311, 324, 326, 344, 348, 365, 368, 395, 397, 398, 401, 408, 418, 476, 480, 493, 494, 496, 499, 511, 513, 560, 561, 565, 569, 656, 659, 660, 662]}, "(0, ζ, 0)": {"ζ = 0": [0, 0, 0, 85, 87, 102, 111, 114, 132, 137, 147, 152, 156, 159, 159, 161, 161, 166, 187, 191, 195, 234, 236, 240, 243, 247, 250, 284, 299, 300, 305, 310, 316, 317, 322, 369, 370, 379, 397, 411, 411, 419, 419, 420, 434, 435, 483, 493, 520, 523, 525, 538, 548, 549, 560, 568, 618, 646, 652, 669], "ζ = 1/4*": [45, 50, 66, 89, 94, 102, 108, 113, 126, 127, 132, 144, 151, 159, 172, 173, 173, 175, 191, 196, 205, 224, 230, 236, 239, 244, 251, 276, 297, 299, 304, 311, 312, 328, 338, 355, 368, 382, 396, 408, 411, 412, 422, 426, 442, 442, 485, 490, 508, 510, 524, 533, 547, 547, 569, 572, 632, 646, 651, 667], "ζ = 1/2": [74, 74, 89, 89, 100, 100, 107, 107, 121, 121, 127, 127, 152, 152, 185, 185, 194, 194, 203, 203, 209, 209, 217, 217, 241, 241, 259, 259, 298, 298, 302, 302, 331, 331, 347, 347, 375, 375, 395, 395, 412, 412, 424, 424, 453, 453, 485, 485, 499, 499, 528, 528, 546, 546, 574, 574, 648, 648, 655, 655]}, "(0, 0, ζ)": {"ζ = 0": [0, 0, 0, 85, 87, 102, 111, 112, 132, 137, 147, 147, 155, 159, 160, 161, 164, 179, 179, 191, 195, 234, 236, 237, 243, 247, 250, 289, 292, 300, 300, 310, 317, 319, 322, 367, 370, 381, 384, 397, 411, 418, 419, 427, 435, 466, 483, 487, 520, 523, 525, 538, 542, 551, 561, 568, 618, 641, 652, 669], "ζ = 1/4*": [32, 34, 64, 81, 82, 99, 116, 118, 128, 130, 140, 146, 152, 153, 155, 159, 174, 182, 182, 190, 197, 222, 240, 242, 245, 249, 250, 280, 285, 298, 302, 314, 314, 318, 329, 354, 380, 382, 383, 398, 405, 409, 426, 428, 444, 467, 477, 483, 523, 524, 527, 539, 541, 547, 562, 567, 623, 639, 657, 668], "ζ = 1/2": [61, 61, 62, 62, 112, 112, 114, 114, 126, 126, 131, 131, 147, 147, 156, 156, 183, 183, 186, 186, 207, 207, 244, 244, 246, 246, 264, 264, 285, 285, 309, 309, 318, 318, 341, 341, 380, 380, 395, 395, 401, 401, 429, 429, 462, 462, 473, 473, 524, 524, 536, 536, 542, 542, 564, 564, 632, 632, 664, 664]}}, "density_of_states": {"bin_width_cm-1": 40, "percent_of_modes": [0, 4, 11, 7, 10, 9, 5, 8, 5, 8, 6, 3, 7, 7, 3, 1, 6]}, "mean_frequency_cm-1": 317, "mean_frequency_by_element_cm-1": {"La": 132, "Co": 320, "In": 192, "O": 400}, "debye_temperature_of_the_mean_frequency_K": 609, "widest_gap_cm-1": 43, "branch_groups": [{"branches": 56, "range_cm-1": [0, 575], "kinetic_energy_percent": {"O": 58, "La": 21, "In": 11, "Co": 10}}, {"branches": 4, "range_cm-1": [618, 669], "kinetic_energy_percent": {"O": 95}}], "zero_point_energy_meV_per_atom": 59.0, "vibrational_free_energy_meV_per_atom": {"50 K": 59, "100 K": 57, "200 K": 47, "298 K": 28, "600 K": -65, "1000 K": -246}, "vibrational_entropy_J_per_K_mol_atoms": {"50 K": 1.5, "100 K": 5.6, "200 K": 14.3, "298 K": 21.6, "600 K": 37.0, "1000 K": 49.2}, "isochoric_heat_capacity_J_per_K_mol_atoms": {"50 K": 3.4, "100 K": 8.8, "200 K": 16.4, "298 K": 20.0, "600 K": 23.5, "1000 K": 24.4}, "isochoric_specific_heat_at_298_K_J_per_g_K": 0.366, "mean_on_site_force_constant_N_per_m": {"La": 181, "Co": 409, "In": 310, "O": 172}, "rms_displacement_along_one_axis_at_298_K_Å": {"La": 0.072, "Co": 0.054, "In": 0.06, "O": 0.083}, "rms_displacement_along_one_axis_at_0_K_Å": {"La": 0.033, "Co": 0.033, "In": 0.031, "O": 0.057}, "rms_displacement_by_axis_at_298_K_Å": {"La": {"a": 0.071, "b": 0.074, "c": 0.071}, "Co": {"a": 0.054, "b": 0.055, "c": 0.054}, "In": {"a": 0.06, "b": 0.06, "c": 0.062}, "O": {"a": 0.081, "b": 0.086, "c": 0.082}}}, "ground_state": {"method": "r²SCAN+U", "program": "dft", "energy_above_hull_meV_per_atom": 28, "magnetic_order": "none"}, "notes_on_the_results": {"notes": ["The optical frequencies at Γ are without the shift of the longitudinal modes, which takes none above the highest.", "The zone's boundary is listed only where a wave doubles the cell. The softest mode there has 59% of its kinetic energy on La, 20% on In and 14% on O, and moves the atoms mostly along a. La moves furthest."]}, "run_times": {"this_property": ["r²SCAN+U single point (20 atoms, 64 k-points): 57 s on 4 vCPUs (Intel Xeon).", "r²SCAN+U single point, 144 runs: from 7 s (20 atoms, 64 k-points) to 59 s (40 atoms, 32 k-points) on 16 vCPUs, summing to 63 min.", "r²SCAN+U DFPT permittivity and Born charges with their ground state (20 atoms, 75 k-points, further k-points of its own for the field's response): 93 s on 16 vCPUs (Intel Xeon).", "phonopy, phonon spectrum and thermal properties from given force constants (20 atoms): 15 s on 4 vCPUs (Intel Xeon).", "phonopy, phonon density of states from given force constants (20 atoms): 5 s on 4 vCPUs (Intel Xeon).", "phonopy, phonon dispersion from given force constants (20 atoms): 2 s on 4 vCPUs (Intel Xeon).", "Together these used 17 vCPU-hours."]}}